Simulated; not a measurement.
{"formula": "Ge2TeSe", "space_group": "Pm", "property": "a calculation that gave no result", "of": {"calculation": "a search for hops in a learned potential", "settings": {"ion": "Se", "by": "interstitial"}}, "method": {"name": "a search for hops in a learned potential, for the crystal as relaxed in r²SCAN+rVV10", "program": "UPET 0.3.1, and the DFT code"}, "caution": "Some of these results are doubtful; see the notes after them.", "structure": {"cell": {"a": 4.276, "b": 4.045, "c": 5.91, "beta": 94.32}, "sites": [["Ge", "1a", 0, 0, 0], ["Ge", "1b", 0.4645, 0.5, 0.4688], ["Te", "1a", 0.9223, 0, 0.5162], ["Se", "1b", 0.3965, 0.5, 0.03]], "relaxed_in": "r²SCAN+rVV10", "starting_structure": "an ordered model of a disordered alloy, made by putting other elements into a structure from the Materials Project or the Crystallography Open Database and relaxing it with the learned potential PET-OMat"}, "ground_state": {"method": "r²SCAN+rVV10", "program": "dft", "energy_above_hull_meV_per_atom": 58, "magnetic_order": "none"}, "notes_on_the_results": {"notes": ["No barrier is given for interstitial Se, since the search in the learned potential failed to reach the saddle of a hop that may decide the barrier, and a second search, in PET-OMat, gave no sound path either. So DFT had no sound path to calculate. The search ran in the learned potential PET-MAD, in a supercell of 48 atoms that repeats every 11.1 Å, with the crystal's lattice held. The interstitial and its saddles were then relaxed again in a cell of 288 atoms (20.2 Å), whose energies are given. The interstitial can rest in several forms. Form A is a pair of Se atoms 2.33 Å apart that share one Se site. Form B, which is 0.08 eV higher, is a pair of Se atoms 2.37 Å apart that share one Se site. Form C, which is 0.09 eV higher, is a pair of Se atoms 2.31 Å apart that share one Se site. Form D, which is 0.17 eV higher, is at (0.91, 0.05, 0.07), with 1 Ge at 2.38 Å and 1 Te at 2.63 Å (1 atom of Ge has moved 1.8 Å). Energies are counted from the interstitial's lowest form. The interstitial's lowest hops are one from form B to form C, of 0.76 Å, with its saddle at 0.11 eV; one from form A to form B, of 0.88 Å, at 0.15 eV; one from form C to form C, in which the interstitial only turns in place, 2 atoms moving by 1.44 and 1.44 Å, at 0.38 eV; one from form C to form C, in which 3 atoms move together, by 2.05, 1.01 and 1.01 Å, at 0.39 eV; one from form B to form C, in which 3 atoms move together, by 2.35, 1.10 and 1.01 Å, at 0.45 eV (0.70 in the smaller cell). Of 40 candidate hops, 22 were followed to a saddle, and 10 of those proved to be several hops in a row. As the potential relaxes them, without DFT, the hops that it followed to a saddle cross the crystal along b at 0.39 eV, which is at best an upper limit. That figure doesn't count as a value. Halfway along, and roughly relaxed by the potential in the smaller cell, one hop whose saddle wasn't reached lies at 0.40 eV. The search broke down there, so that is no result. Its band had its highest image at 1.52 eV when given up, which is no result either. The search was then repeated with PET-OMat as the potential. As the potential relaxes them, without DFT, the hops that it followed to a saddle cross the crystal along a at 0.38 eV, which is at best an upper limit. That figure doesn't count as a value. Halfway along, and roughly relaxed by the potential in the smaller cell, one hop whose saddle wasn't reached lies at 0.23 eV. The search broke down there, so that is no result. Its band had its highest image at 13.15 eV when given up, which is no result either. Every barrier, place, length and energy here, but the perfect crystal's, comes from structures that the learned potential relaxed and DFT didn't. Fixed settings of the search for hops, unless a run says otherwise: BFGS relaxes the defect's forms to 0.015 eV/Å or for 150 steps, whichever comes first. A band starts with 5 to 9 images between its ends, and has springs of 1 eV/Å² and the improved tangent. FIRE moves it to 0.3 eV/Å or for 25 steps, and then, with its top image climbing and looser limits for the others, to 0.04 eV/Å or for 80 steps. A band that passes a resting place is split there. A top image that hasn't settled is then moved on its own, by BFGS. A hop is given up if its ends relax to other places, if over 0.12 eV/Å is left on its top image, or if an atom jumps over 2.2 Å between images. In a larger cell BFGS relaxes each form and saddle to 0.01 eV/Å or for 110 steps, with a saddle kept from moving along its band. Any band still running 120 minutes into the search is stopped, and so is any relaxation at 180 minutes. Within one search, any second potential only recalculates the energies, with no atom moved, and its figures aren't given here.", "In hindsight, the atoms don't move in step in the hop whose moves are 2.05, 1.01 and 1.01 Å, though they're said to move together. At the top of its path, at least one of them has under a third of the fastest one's pace, for the length of its move.", "The remaining notes are on the crystal's structure and ground state.", "The ground state's bands, in r²SCAN+rVV10, touch or overlap only slightly, and that functional can close a real gap."]}, "run_times": {"this_calculation": ["The learned potential PET-MAD, relaxations and nudged elastic bands for an interstitial's hops (49 atoms, at least 22 paths, minima and saddles relaxed again with 289 atoms): 42 min on 16 vCPUs (Intel Xeon).", "The learned potential PET-OMat, relaxations and nudged elastic bands for an interstitial's hops (49 atoms, at least 23 paths, minima and saddles relaxed again with 289 atoms): 28 min on 16 vCPUs (Intel Xeon).", "Together these used 19 vCPU-hours."]}}